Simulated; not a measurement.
{"formula": "EuMnNH2", "space_group": "P4/mmm", "property": "magnetic ground state among collinear orders", "method": {"name": "r²SCAN", "program": "dft", "known_error": "On metals of V to Ni other than oxides and halides in our tests, it told rightly whether a magnet has a net moment or is an antiferromagnet in 82 of 96, made strong magnets' net moments 14% too large on average, and gave moments to 13 of 22 that have no magnetic order. Its competing phases and elements may have used any of our builds. Put on one zero, their energies agreed within 0.13 meV per atom in nine of ten, but about one magnetic run in fifty ended in another state."}, "notes": ["The moments are spins alone, and a site's is that within a sphere whose radius is about 0.4 of its atom's shortest bond.", "r²SCAN can make the volume of a compound of divalent Eu 5% too small.", "Plain r²SCAN's moments in the antiferromagnetic metals that we tested were about right where the measured ones are large, but 1 to 2 μB too high where those are about 2 μB or less. Plain r²SCAN also gives moments, small or large, to many metals that have no magnetic order."], "caution": "Some of these results are doubtful; see the notes after them.", "values": {"magnetic_order": "antiferromagnetic", "kind_of_order_is_decided_in_this_method": true, "net_moment_μB_per_formula_unit": 0.0, "site_moments_μB": {"Eu": [6.49, -6.49], "Mn": [2.55, -2.55]}, "list_of_orders": [{"order": "the ground state's order (spins opposed in none of the Mn–Mn pairs at 3.63 Å, all at 3.92 Å, all of the Eu–Eu pairs at 3.63 Å and none at 3.92 Å)", "energy_meV_per_magnetic_atom": -76}, {"order": "spins opposed in none of the Mn–Mn pairs at 3.63 Å, all at 3.92 Å, half of the Eu–Eu pairs at 3.63 Å and none at 3.92 Å", "energy_meV_per_magnetic_atom": -74}, {"order": "spins opposed in none of the Mn–Mn pairs at 3.63 Å, all at 3.92 Å, none of the Eu–Eu pairs at 3.63 Å and all at 3.92 Å", "energy_meV_per_magnetic_atom": -74}, {"order": "parallel spins", "energy_meV_per_magnetic_atom": 0}, {"order": "Eu opposed to Mn", "energy_meV_per_magnetic_atom": 10.0}]}, "structure": {"cell": {"a": 3.649, "c": 3.833}, "sites": [["Eu", "1a", 0, 0, 0], ["Mn", "1d", 0.5, 0.5, 0.5], ["N", "1c", 0.5, 0.5, 0], ["H", "2e", 0, 0.5, 0.5]], "relaxed_in": "r²SCAN", "starting_structure": "a calculated one, made by putting other elements into a structure from the Materials Project or the Crystallography Open Database and relaxing it with the learned potential PET-OMat"}, "ground_state": {"method": "r²SCAN", "program": "dft", "energy_above_hull_meV_per_atom": 0}, "notes_on_the_results": {"notes": ["By their coarse meshes of k-points, the list's energies can be several meV off.", "Mn spins are parallel out to 3.65 Å, and opposed in all of the Mn–Mn pairs at 3.83 Å and in none at 5.16 Å. Eu spins are opposed in all of the Eu–Eu pairs at 3.65 Å and in none at 3.83 Å. The pairs of Mn spins that N bridges at over 140° are Mn–N–Mn at 3.83 Å (180°), all opposed.", "This is the lowest state found from 11 collinear starts. The list's distances and energies, per Eu or Mn atom, are from rougher runs with fewer k-points, on the structure relaxed from parallel spins. With the two compared states relaxed and with the full k-points, this state lies 89 meV per Eu or Mn atom below parallel spins. The list leaves out further states, from −70 up.", "In its magnetic order, a distortion shifts atoms by up to 0.01 Å, which is averaged out in the structure that is given.", "r²SCAN puts europium's filled 4f states too high, which often closes a gap. In that functional the crystal's electrons nearly fill whole bands, so the real one may well be a semiconductor."]}}